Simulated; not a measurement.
{"formula": "C14H17NO3", "space_group": "Cc", "property": "effective masses", "method": {"name": "r²SCAN+rVV10 without spin–orbit coupling or phonons, as the bare bands' conductivity masses, averaged over each edge's carriers at 300 K", "program": "The DFT code and BoltzTraP2 26.3.1"}, "notes": ["A carrier's mass is the harmonic mean over directions.", "The distance to the next band is the least at one k-point, among the states within 0.1 eV of the edge.", "Values are capped at 50 mₑ. A heavier mass is only rough, and the interpolation's noise can make it far too light.", "Coordinates of k are in the reciprocal axes of the conventional cell.", "The remaining notes are on the crystal's structure and ground state.", "In a crystal of molecules, the gap in r²SCAN+rVV10 was typically 35 to 45% narrower than by G₀W₀ in our tests."], "values": {"electron_mass_mₑ": 10, "electron_masses_by_direction_mₑ": {"along b": 5.9, "along c": 12, "normal to the bc plane": 22}, "electron_density_of_states_mass_mₑ": 9.3, "effective_density_of_conduction_states_at_300_K_per_cm3": 7.1e+20, "conduction_bottom_at": "zone-boundary point k = (0, 1, 0)", "distance_to_the_next_conduction_band_eV": 0.0, "hole_mass_mₑ": 4.4, "hole_masses_by_direction_mₑ": {"along b": 1.9, "along a": 6.8, "normal to the ab plane": "over 50"}, "hole_density_of_states_mass_mₑ": 12, "effective_density_of_valence_states_at_300_K_per_cm3": 1.1e+21, "valence_top_at": "zone-boundary point k = (0.5, 0.5, 0)", "distance_to_the_next_valence_band_eV": 0.0}, "structure": {"cell": {"a": 7.314, "b": 16.406, "c": 10.324, "beta": 96.04}, "sites": [["C", "4a", 0, 0.0167, 0], ["C", "4a", 0.0135, 0.3331, 0.4335], ["C", "4a", 0.0288, 0.207, 0.3127], ["C", "4a", 0.1791, 0.3118, 0.505], ["C", "4a", 0.1946, 0.1864, 0.3852], ["C", "4a", 0.2018, 0.4719, 0.8109], ["C", "4a", 0.2324, 0.4309, 0.9427], ["C", "4a", 0.2438, 0.117, 0.0379], ["C", "4a", 0.2702, 0.2397, 0.4822], ["C", "4a", 0.3676, 0.3182, 0.1634], ["C", "4a", 0.397, 0.4481, 0.0281], ["C", "4a", 0.4084, 0.0924, 0.9662], ["C", "4a", 0.44, 0.2207, 0.8365], ["C", "4a", 0.4568, 0.3984, 0.1415], ["H", "4a", 0.0814, 0.4448, 0.7563], ["H", "4a", 0.1523, 0.1564, 0.9751], ["H", "4a", 0.1769, 0.0163, 0.1595], ["H", "4a", 0.1772, 0.4627, 0.3202], ["H", "4a", 0.2373, 0.3526, 0.5815], ["H", "4a", 0.2367, 0.3277, 0.2034], ["H", "4a", 0.29, 0.1502, 0.1268], ["H", "4a", 0.3212, 0.4649, 0.7569], ["H", "4a", 0.3119, 0.205, 0.7789], ["H", "4a", 0.3361, 0.2851, 0.0724], ["H", "4a", 0.3557, 0.059, 0.8785], ["H", "4a", 0.3989, 0.2241, 0.5387], ["H", "4a", 0.4041, 0.1145, 0.4036], ["H", "4a", 0.4588, 0.2831, 0.2326], ["H", "4a", 0.4644, 0.4498, 0.4103], ["H", "4a", 0.4729, 0.3344, 0.7366], ["H", "4a", 0.4969, 0.051, 0.0278], ["O", "4a", 0.0873, 0.0793, 0.7208], ["O", "4a", 0.1123, 0.3837, 0.9752], ["O", "4a", 0.2768, 0.1157, 0.3578], ["N", "4a", 0.1395, 0.0472, 0.0748]], "relaxed_in": "r²SCAN+rVV10", "starting_structure": "a measured one from the Crystallography Open Database"}, "ground_state": {"method": "r²SCAN+rVV10", "program": "dft", "energy_above_hull_meV_per_atom": 156, "magnetic_order": "none"}, "notes_on_the_results": {"notes": ["Holes, whose edge lies at the zone-boundary point k = (0.5, 0.5, 0): 1.89 mₑ along b, 6.76 along a and 680 normal to the ab plane, with a harmonic mean of 4.43. Their density-of-states mass, with all bands and valleys, is 12.1 mₑ. At the edge's own wavevector, the next band lies 0.17 eV lower. Among the states within 0.1 eV of the edge, that vertical distance falls to zero.", "The remaining notes are on the crystal's structure and ground state.", "Its volume ends 7% smaller and its cell's c ends 6% shorter than in the measured structure from which it began. The calculation leaves out thermal and zero-point expansion."], "on_the_method": {"known_error": "We have no test on crystals of molecules or on bands as narrow as its electrons' and holes', whose masses depend strongly on the functional, and whose real carriers often hop as small polarons."}}, "run_times": {"this_property": ["r²SCAN+rVV10 single point with band energies, 7 runs (70 atoms, 24 k-points): from 18 s (bands at 1 k-point) to 2.5 min (bands at 320 k-points) on 16 vCPUs, summing to 8.6 min.", "BoltzTraP2, band interpolation and Boltzmann transport (70 atoms, 6 bands, 532 irreducible k-points): 12 s on 4 vCPUs (AMD EPYC).", "Together these used 2.3 vCPU-hours."]}}